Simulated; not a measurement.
{"formula": "KEuMnH6", "space_group": "F-43m", "property": "refractive index and optical absorption", "method": {"name": "r²SCAN by independent particles, moved to HSE06's gap, without excitons, local fields, phonons or spin–orbit coupling", "program": "dft", "known_error": "Our tests don't cover a spectrum that fails its checks."}, "notes": ["HSE06 can hold up moments and open a false gap in a compound that is really a metal, as many with one d electron or a mixed valence are.", "The remaining notes are on the crystal's structure and ground state.", "r²SCAN can make the volume of a compound of divalent Eu 5% too small.", "r²SCAN puts europium's filled 4f states too high, so the real gap may be much wider than r²SCAN's.", "r²SCAN can choose the wrong magnetic order, or give one to a crystal that really has none."], "caution": "Some of these results are doubtful; see the notes after them.", "values": {"refractive_index_at_589_nm": null, "onset_of_direct_absorption_at_1_per_μm_eV": null}, "structure": {"cell": {"a": 7.561}, "sites": [["K", "4a", 0, 0, 0], ["Eu", "4b", 0.5, 0.5, 0.5], ["Mn", "4c", 0.25, 0.25, 0.25], ["H", "24g", 0.0314, 0.25, 0.25]], "relaxed_in": "r²SCAN", "starting_structure": "a calculated one, made by putting other elements into a structure from the Materials Project or the Crystallography Open Database and relaxing it with the learned potential PET-OMat"}, "ground_state": {"method": "r²SCAN", "program": "dft", "energy_above_hull_meV_per_atom": 31, "magnetic_order": "ferrimagnetic"}, "notes_on_the_results": {"notes": ["The unshifted direct gap is under 0.15 eV. The dipoles grow as one over that gap, and a shift doesn't shrink them, so the absorption near the edge can be far too high. So none of the figures in these notes is given as a value.", "Optical spectrum by independent particles, in the DFT code with r²SCAN, without excitons, local fields, phonons or spin–orbit coupling. Every transition is moved up by 1.79 eV, which makes the least direct gap 1.92 eV, as in HSE06. That is also its band gap, to within 0.02 eV.", "The transition across r²SCAN's least direct gap, at X, is weak: its Kane energy 2|p|²/m is 0.02 eV, as a mean over polarisations. No transition at that point up to 3.0 eV higher has a mean Kane energy of 1 eV.", "Averaged over polarisations, absorption reaches 1 per μm (10⁴ cm⁻¹) at 1.92 eV, which is 0.02 eV above the band gap of 1.90 eV, and 10 per μm at 2.25 eV. At 589 nm (2.10 eV) it is 8.2 per μm.", "Some polarisation reaches 1 per μm at 1.92 eV, and at 2.05 eV all of them do, a spread of 0.13 eV.", "Up to 9 eV, the mean ε₂, smoothed by 0.1 eV, has peaks of 7.9 at 2.6 eV, 0.76 at 4.5 eV, 2.6 at 5.7 eV and 5.5 at 7.6 eV.", "With the ions held, the mean permittivity is 4.60 in the static limit, for a long-wave index of 2.14 and a birefringence of 0.073. At 589 nm the mean refractive index is 2.64, with a birefringence of 0.098. That photon's energy lies above the direct gap, so the index there is the real part of a complex one, and can change fast with the wavelength. The mean index rises by 0.0821 from 656 to 486 nm, for an Abbe number of 20.0, which doesn't count, since the crystal absorbs at or near those wavelengths.", "Sunlight (AM1.5G) offers 16.9 mA/cm² above the band gap of 1.90 eV, of which a film 500 nm thick on a mirror, with no reflection at its front, absorbs 16.3. With only the radiative loss of a perfect absorber with that gap, the film's efficiency would be 24.1%.", "The shift exceeds the gap that it corrects, so the strength of the absorption near the edge is uncertain. In a magnet one shift for all transitions is crude, and those within an ion's own shell, which colour many such crystals, are missing. Its magnetic order, with its orbitals, has less symmetry than the given structure, and so adds to any difference between polarisations. Domains, or warmth, would average that part out. r²SCAN misplaces the f levels of Eu, so the transitions from or to them are unreliable.", "The order of its spins splits polarisations that the given structure makes alike, so the spread of the onsets is unsure, and the birefringence may owe something to that order.", "The remaining notes are on the crystal's structure and ground state.", "A distortion to a lower symmetry strains the crystal by up to 1.0% and shifts atoms by up to 0.03 Å, which is averaged out in the structure that is given."]}, "run_times": {"this_property": ["HSE06 single point with band energies (9 atoms, 4×4×4 k-mesh, bands at 2 k-points, spin-polarised): 34 s on 16 vCPUs (Intel Xeon).", "r²SCAN single point with independent-particle optics (9 atoms, 7×7×7 k-mesh, 69 bands, k·p interpolation between the k-points, spin-polarised): 2.0 min on 4 vCPUs (Intel Xeon).", "r²SCAN single point with independent-particle optics (9 atoms, 7×7×7 k-mesh, 1 k-point for the optics, 28 empty bands, spin-polarised): 2.4 min on 4 vCPUs (Intel Xeon).", "Together these used 27 vCPU-minutes."]}}